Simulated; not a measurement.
{"formula": "CaHfSiO5", "space_group": "C2/c", "property": "effective masses", "method": {"name": "r²SCAN without spin–orbit coupling or phonons, as the bare bands' conductivity masses, averaged over each edge's carriers at 300 K", "program": "The DFT code and BoltzTraP2 26.3.1", "known_error": "In our tests against HSE06 with spin–orbit coupling, r²SCAN's mean masses were 8% off for the electrons of 12 semiconductors and 13% off for the holes of nine, which were mostly too light."}, "notes": ["A carrier's mass is the harmonic mean over directions.", "The distance to the next band is the least at one k-point, among the states within 0.1 eV of the edge.", "Values are capped at 50 mₑ. A heavier mass is only rough, and the interpolation's noise can make it far too light.", "Coordinates of k are in the reciprocal axes of the conventional cell.", "The remaining notes are on the crystal's structure and ground state.", "The gap in r²SCAN is typically 20 to 30% too narrow, by our tests."], "values": {"electron_mass_mₑ": 0.92, "electron_masses_by_direction_mₑ": {"at 13° from c": 0.58, "at 13° from the normal to the bc plane": 1.2, "along b": 1.5}, "electron_density_of_states_mass_mₑ": 0.94, "effective_density_of_conduction_states_at_300_K_per_cm3": 2.3e+19, "conduction_bottom_at": "Γ", "distance_to_the_next_conduction_band_eV": 0.12, "hole_mass_mₑ": 1.6, "hole_masses_by_direction_mₑ": {"along c": 0.53, "normal to the bc plane": "over 50", "along b": "over 50"}, "hole_density_of_states_mass_mₑ": 9.9, "effective_density_of_valence_states_at_300_K_per_cm3": 7.8e+20, "valence_top_at": "near k = (0, 0.37, 0)", "distance_to_the_next_valence_band_eV": 0.03}, "structure": {"cell": {"a": 6.738, "b": 8.904, "c": 7.367, "beta": 113.47}, "sites": [["Ca", "4e", 0, 0.3342, 0.25], ["Hf", "4a", 0, 0, 0], ["Si", "4e", 0, 0.6795, 0.25], ["O", "4e", 0, 0.0867, 0.25], ["O", "8f", 0.1064, 0.2141, 0.6302], ["O", "8f", 0.1753, 0.4345, 0.907]], "relaxed_in": "r²SCAN", "starting_structure": "a calculated one from the Alexandria database"}, "ground_state": {"method": "r²SCAN", "program": "dft", "energy_above_hull_meV_per_atom": 7, "magnetic_order": "none"}, "notes_on_the_results": {"notes": ["Holes, whose edge lies at a point near k = (0, 0.37, 0): 0.53 mₑ along c, 57 normal to the bc plane and 68 along b, with a harmonic mean of 1.55. Their density-of-states mass, with all bands and valleys, is 9.88 mₑ. At the edge's own wavevector, the next band lies 0.17 eV lower. Among the states within 0.1 eV of the edge, that vertical distance falls to about 0.03 eV."]}, "run_times": {"this_property": ["r²SCAN single point with band energies, 5 runs (16 atoms, 48 k-points): from 12 s (bands at 88 k-points) to 32 s (bands at 320 k-points) on 16 vCPUs (AMD EPYC), summing to 84 s.", "r²SCAN single point with band energies (16 atoms, 48 k-points, bands at 1 k-point): 9 s on 4 vCPUs (AMD EPYC).", "BoltzTraP2, band interpolation and Boltzmann transport (16 atoms, 7 bands, 606 irreducible k-points): 6 s on 4 vCPUs (Intel Xeon).", "Together these used 23 vCPU-minutes."]}}